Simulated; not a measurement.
{"formula": "CaBi6O4(PO4)4", "space_group": "P-1", "property": "relaxed structure and formation energy", "method": {"name": "r²SCAN", "program": "dft", "known_error": "On oxides and halides in our tests, it missed measured formation enthalpies by 0.07 eV per atom and volumes by 1% on average. Its competing phases and elements may have used any of our builds. Put on one zero, their energies agreed within 0.13 meV per atom in nine of ten, but about one magnetic run in fifty ended in another state."}, "notes": ["A learned potential took the relaxation's first steps, and DFT finished it. No distortion of lower symmetry was looked for, except any that an order of spins or orbitals brings, so the crystal may be unstable against one.", "The values with spin–orbit coupling rest on a further run, with no atom moved. All the others leave it out. In our tests on four compounds of Pb, formation energies lay 0.12 eV per atom below measured enthalpies on average without the coupling, and 0.03 below with it.", "The hull is built from a list of measured and predicted phases of these elements, in the same method. Most of those were relaxed by a learned potential and then loosely by DFT, which in a few left the potential's cell as it was.", "Without spin–orbit coupling, which lowers free atoms of Tl, Pb, Bi and Po, the cohesive energy is too high.", "A label such as Bi1 counts that element's sites, in the structure's order.", "The formation energy is relative to fcc Ca, rhombohedral Bi, black P (measured enthalpies usually start from red P or else from white P, which lies higher) and O₂ molecules.", "Our list of phases has no other structure of this formula, so none was compared.", "With spin–orbit coupling a gap in r²SCAN is usually too narrow, so it needn't be nearer the real one than the gap without."], "structure": {"cell": {"a": 6.913, "b": 7.587, "c": 9.232, "alpha": 107.04, "beta": 93.77, "gamma": 112.47}, "sites": [["Ca", "1a", 0, 0, 0], ["Bi", "2i", 0.1895, 0.6973, 0.6748], ["Bi", "2i", 0.3372, 0.1327, 0.5123], ["Bi", "2i", 0.4315, 0.788, 0.0823], ["P", "2i", 0.0513, 0.2665, 0.7621], ["P", "2i", 0.3391, 0.3893, 0.2522], ["O", "2i", 0.0542, 0.7967, 0.4095], ["O", "2i", 0.1104, 0.8298, 0.146], ["O", "2i", 0.1205, 0.2432, 0.2692], ["O", "2i", 0.1491, 0.5008, 0.834], ["O", "2i", 0.225, 0.1846, 0.7603], ["O", "2i", 0.3192, 0.9079, 0.9015], ["O", "2i", 0.3446, 0.3136, 0.0794], ["O", "2i", 0.3589, 0.6086, 0.3078], ["O", "2i", 0.4472, 0.9713, 0.6349], ["O", "2i", 0.4798, 0.6212, 0.6483]], "relaxed_in": "r²SCAN", "before_relaxation": {"source": "a measured one from the Crystallography Open Database", "space_group": "P-1", "cell": {"a": 6.91, "b": 7.543, "c": 9.203, "alpha": 107.05, "beta": 93.81, "gamma": 112.28}, "sites": [["Ca", "1a", 0, 0, 0], ["Bi", "2i", 0.1899, 0.6957, 0.6744], ["Bi", "2i", 0.3359, 0.1306, 0.5105], ["Bi", "2i", 0.4332, 0.7863, 0.083], ["P", "2i", 0.0505, 0.2654, 0.7621], ["P", "2i", 0.3399, 0.3925, 0.2533], ["O", "2i", 0.052, 0.7964, 0.4109], ["O", "2i", 0.1123, 0.831, 0.1468], ["O", "2i", 0.1235, 0.2462, 0.2703], ["O", "2i", 0.15, 0.5056, 0.8369], ["O", "2i", 0.2247, 0.1813, 0.7606], ["O", "2i", 0.3214, 0.9095, 0.8989], ["O", "2i", 0.3462, 0.32, 0.0802], ["O", "2i", 0.3599, 0.6123, 0.3102], ["O", "2i", 0.4452, 0.9694, 0.6336], ["O", "2i", 0.4774, 0.6211, 0.6499]]}}, "values": {"formation_energy_eV_per_atom": -2.101, "energy_above_hull_meV_per_atom": 0, "cohesive_energy_eV_per_atom": 4.88, "band_gap_eV": 4.16, "gap_is_direct": false, "least_direct_gap_eV": 4.19, "density_g_per_cm3": 6.89, "volume_Å3_per_atom": 13.52, "magnetic_order": "none", "formation_energy_with_spin_orbit_eV_per_atom": -2.003, "band_gap_with_spin_orbit_eV": 3.61, "least_direct_gap_with_spin_orbit_eV": 3.67, "dimensions_of_bonding": 3, "is_polar": false, "nearest_neighbours_Å": {"P–O": 1.54, "Bi–O": 2.11, "Ca–O": 2.39}, "neighbours": {"Ca": "8 O at 2.39 to 2.69 Å [distorted CaO₈ cube; 2 more O at 3.14 Å]", "Bi1": "6 O (5 at 2.11 to 2.41 and 1 at 2.96 Å) [1 more O at 3.28 Å]", "Bi2": "6 O at 2.18 to 2.71 Å [2 more O at 3.04 to 3.10 Å]", "Bi3": "8 O at 2.25 to 2.78 Å", "P1 and P2": "4 O at 1.54 to 1.55 Å", "O1": "1 P at 1.55 Å and 3 Bi (1 at 2.40, 1 at 2.96 and 1 at 3.04 Å)", "O2, O3 and O7": "1 P at 1.54 to 1.55 Å, 1 Ca at 2.39 to 2.51 Å and 1 Bi at 2.40 to 2.44 Å", "O4, O8 and O10": "1 P at 1.54 to 1.55 Å and 2 Bi (1 at 2.30 to 2.35 and 1 at 2.66 to 2.78 Å)", "O5": "1 P at 1.55 Å and 2 Bi at 2.44 and 2.60 Å", "O6": "3 Bi (1 at 2.11, 1 at 2.25 and 1 at 2.34 Å) and 1 Ca at 2.69 Å", "O9": "4 Bi at 2.18 to 2.57 Å"}, "shortest_distances_of_other_pairs_Å": {"Bi–Bi": 3.53, "Ca–Bi": 3.84}, "lowest_mixture_of_other_formulas": [{"formula": "BiPO4", "space_group": "P2_1/c", "share_of_atoms": 0.387, "formation_energy_eV_per_atom": -2.089, "structure_is_from": "the Materials Project"}, {"formula": "Bi3O3(PO4)", "space_group": "C2/m", "share_of_atoms": 0.355, "formation_energy_eV_per_atom": -1.736, "structure_is_by_analogy": true}, {"formula": "CaBiO(PO4)", "space_group": "P-1", "share_of_atoms": 0.258, "formation_energy_eV_per_atom": -2.52, "structure_is_by_analogy": true}], "energy_above_that_mixture_meV_per_atom": -26}, "measured": ["Measured at an unlisted temperature: a = 6.910 Å, b = 7.543 Å, c = 9.203 Å, α = 107.05°, β = 93.81° and γ = 112.28° (Acta Crystallographica B, 2003; COD 2103948). The relaxed volume is 0.8% larger. In the measured cell, the relaxed fractional coordinates put every atom within 0.05 Å of its measured place.", "Measured: volume 13.41 Å³/atom (293 K, diffraction)."], "notes_on_the_results": {"notes": ["Through its 8 O, Ca shares edges with 6 Bi and 2 P, and corners with 2 P. Through its 6 O, Bi1 shares edges with 1 Ca and 4 Bi, and corners with 4 P. Through its 6 O, Bi2 shares a face with 1 Bi, edges with 3 Bi, and corners with 1 Bi (Bi–O–Bi 125°) and 4 P. Through its 8 O, Bi3 shares a face with 1 Bi, edges with 2 Ca and 3 Bi, and corners with 1 Bi and 5 P. Through its 4 O, P1 shares corners with 1 Ca and 7 Bi. Through its 4 O, P2 shares an edge with 1 Ca, and corners with 6 Bi.", "The relaxed crystal is itself among the listed phases, one from the Materials Project, and the Materials Project or the COD lists a sample in its space group.", "No moments survive from a start with parallel spins.", "The band gap is indirect, from a point near k = (0.14, −0.51, 0.03) to a point near k = (−0.25, 0.15, 0.05). The least direct gap lies at a point near k = (−0.23, 0.14, 0.08). Here k is in the reciprocal axes of the conventional cell.", "Without spin–orbit coupling, a wide gap in r²SCAN of an oxide of Bi is typically within about 10% of the measured edge of absorption."]}, "run_times": {"relaxation_and_ground_state": ["The learned potential PET-MAD, first guess at the structure, which DFT may not use (31 atoms): 20 s on 4 vCPUs (AMD EPYC).", "r²SCAN single point, 2 runs (31 atoms): 15 s (24 k-points, spin-polarised) and 24 s (100 k-points) on 16 vCPUs (AMD EPYC).", "r²SCAN single point (31 atoms, 18 k-points): 14 s on 4 vCPUs (AMD EPYC).", "r²SCAN relaxation (31 atoms, 24 k-points, 7 steps): 19 s on 16 vCPUs (AMD EPYC).", "r²SCAN single point with band energies, 4 runs (31 atoms, 24 k-points): from 11 s (bands at 15 k-points) to 29 s (bands at 100 k-points) on 16 vCPUs (AMD EPYC), summing to 88 s.", "r²SCAN+SOC single point with band energies, 2 runs (31 atoms, 18 k-points): 33 s (bands at 16 k-points) and 45 s (with a search for the band edges over many further k-points) on 16 vCPUs (AMD EPYC).", "Together these used 62 vCPU-minutes."]}}